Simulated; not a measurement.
{"series": "on Si(100)-(2×1), with one H on each dimer atom: a precursor of Ta binds at Si–H and loses NMe₂ as HNMe₂", "what_changes": "the rest of the precursor", "about": "These values are gathered from the members' own records, and the series may have further members that aren't given here. A pair of members is compared in the methods that have both. The methods disagree on it if two put it in opposite orders, each by more than any stated margin, and it's otherwise too close to tell if one is within that margin. Signs are counted likewise. A percentage is null where the mean size is within the margin. Agreement between methods doesn't show that they're right.", "quantities": [{"quantity": "the adsorption energy, in eV", "methods_and_checks": ["Plane-wave PAW DFT on slabs in VASP 6.6.1, with no zero-point terms. A learned potential proposed the structures, r²SCAN+rVV10 converged them, and any other method is a single point on those. This sort of step hasn't been checked against measurements. Where 17 of our saddles' energies from the gas were set against experiments, mostly for small molecules on silicon and metals, r²SCAN+rVV10 was off by 0.38 eV on average (70% of their mean size), and too low in 16. On the same structures the error was 0.30 eV (55%) in rev-vdW-DF2, 0.28 eV (51%) in RPBE. These checks, and any counts of repeated searches, are from calculations in our DFT code, another code. On our DFT code's structures for 81 cases, VASP's barriers and energies differed from that code's by a mean 0.016 eV in r²SCAN+rVV10 (1.4% of their mean size), by 0.009 eV or less in HSE06-D3(BJ) and RPBE (under 1%), and by 0.031 eV in rev-vdW-DF2 (3%). In the 38 quickest of 64 cases that were repeated whole, r²SCAN+rVV10's values differed by a median 0.013 eV (1%). But three of those searches ended with another path or site, and had values up to fourfold, or 1.5 eV, apart. RPBE has no dispersion term, so can put a state that dispersion binds, as it does a large adsorbed molecule, far too high. The methods' agreement is therefore also counted without it."], "members": [{"member": "Ta(NMe₂)₅", "note": "Its own record lists a doubt.", "r²SCAN+rVV10": -0.81, "HSE06-D3(BJ)": -0.95, "rev-vdW-DF2": -0.81, "RPBE": 0.61}, {"member": "Ta(NtBu)(NMe₂)₃", "note": "Its own record lists a doubt.", "r²SCAN+rVV10": -0.75, "HSE06-D3(BJ)": -0.94, "rev-vdW-DF2": -0.75, "RPBE": 0.56}], "agreement": {"margin": 0.03, "all methods but RPBE": {"on_each_member's_sign": {"agree": 2, "disagree": 0}, "on_each_pair's_order": {"agree": 0, "disagree": 0, "too_close_to_tell": 1}}, "all methods": {"on_each_member's_sign": {"agree": 0, "disagree": 2}, "on_each_pair's_order": {"agree": 0, "disagree": 1}}, "HSE06-D3(BJ) against r²SCAN+rVV10": {"on_each_member's_sign": {"agree": 2, "disagree": 0}, "on_each_pair's_order": {"agree": 0, "disagree": 0, "too_close_to_tell": 1}, "mean_difference": -0.165, "mean_absolute_difference_as_percent_of_the_mean_size": 21.2, "mean_absolute_difference_in_changes_between_members_as_percent_of_their_mean_size": 83.3}, "rev-vdW-DF2 against r²SCAN+rVV10": {"on_each_member's_sign": {"agree": 2, "disagree": 0}, "on_each_pair's_order": {"agree": 1, "disagree": 0}, "mean_difference": 0.0, "mean_absolute_difference_as_percent_of_the_mean_size": 0.0, "mean_absolute_difference_in_changes_between_members_as_percent_of_their_mean_size": 0.0}, "RPBE against r²SCAN+rVV10": {"on_each_member's_sign": {"agree": 0, "disagree": 2}, "on_each_pair's_order": {"agree": 0, "disagree": 1}, "mean_difference": 1.36, "mean_absolute_difference_as_percent_of_the_mean_size": 175.0, "mean_absolute_difference_in_changes_between_members_as_percent_of_their_mean_size": 183.3}}}, {"quantity": "the reaction energy, in eV", "methods_and_checks": ["Plane-wave PAW DFT on slabs in VASP 6.6.1, with no zero-point terms. A learned potential proposed the structures, r²SCAN+rVV10 converged them, and any other method is a single point on those. This sort of step hasn't been checked against measurements. Where 17 of our saddles' energies from the gas were set against experiments, mostly for small molecules on silicon and metals, r²SCAN+rVV10 was off by 0.38 eV on average (70% of their mean size), and too low in 16. On the same structures the error was 0.30 eV (55%) in rev-vdW-DF2, 0.28 eV (51%) in RPBE. These checks, and any counts of repeated searches, are from calculations in our DFT code, another code. On our DFT code's structures for 81 cases, VASP's barriers and energies differed from that code's by a mean 0.016 eV in r²SCAN+rVV10 (1.4% of their mean size), by 0.009 eV or less in HSE06-D3(BJ) and RPBE (under 1%), and by 0.031 eV in rev-vdW-DF2 (3%). In the 38 quickest of 64 cases that were repeated whole, r²SCAN+rVV10's values differed by a median 0.013 eV (1%). But three of those searches ended with another path or site, and had values up to fourfold, or 1.5 eV, apart. RPBE has no dispersion term, so can put a state that dispersion binds, as it does a large adsorbed molecule, far too high. The methods' agreement is therefore also counted without it."], "members": [{"member": "Ta(NMe₂)₅", "note": "Its own record lists a doubt.", "r²SCAN+rVV10": -0.17, "HSE06-D3(BJ)": -0.5, "rev-vdW-DF2": -0.22, "RPBE": 1.04}, {"member": "Ta(NtBu)(NMe₂)₃", "note": "Its own record lists a doubt.", "r²SCAN+rVV10": -0.18, "HSE06-D3(BJ)": -0.53, "rev-vdW-DF2": -0.22, "RPBE": 0.61}], "agreement": {"margin": 0.03, "all methods but RPBE": {"on_each_member's_sign": {"agree": 2, "disagree": 0}, "on_each_pair's_order": {"agree": 0, "disagree": 0, "too_close_to_tell": 1}}, "all methods": {"on_each_member's_sign": {"agree": 0, "disagree": 2}, "on_each_pair's_order": {"agree": 0, "disagree": 0, "too_close_to_tell": 1}}, "HSE06-D3(BJ) against r²SCAN+rVV10": {"on_each_member's_sign": {"agree": 2, "disagree": 0}, "on_each_pair's_order": {"agree": 0, "disagree": 0, "too_close_to_tell": 1}, "mean_difference": -0.34, "mean_absolute_difference_as_percent_of_the_mean_size": 194.3, "mean_absolute_difference_in_changes_between_members_as_percent_of_their_mean_size": null}, "rev-vdW-DF2 against r²SCAN+rVV10": {"on_each_member's_sign": {"agree": 2, "disagree": 0}, "on_each_pair's_order": {"agree": 0, "disagree": 0, "too_close_to_tell": 1}, "mean_difference": -0.045, "mean_absolute_difference_as_percent_of_the_mean_size": 25.7, "mean_absolute_difference_in_changes_between_members_as_percent_of_their_mean_size": null}, "RPBE against r²SCAN+rVV10": {"on_each_member's_sign": {"agree": 0, "disagree": 2}, "on_each_pair's_order": {"agree": 0, "disagree": 0, "too_close_to_tell": 1}, "mean_difference": 1.0, "mean_absolute_difference_as_percent_of_the_mean_size": 571.4, "mean_absolute_difference_in_changes_between_members_as_percent_of_their_mean_size": null}}}]}